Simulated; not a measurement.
{"formula": "Ra2HIO6", "space_group": "Cm", "property": "spin–orbit splittings at the band edges", "method": {"name": "r²SCAN with spin–orbit coupling", "program": "dft", "known_error": "In our tests on 11 semiconductors with no atom heavier than tellurium, r²SCAN's split-off energies were typically 5% under the measured ones (in Carrier and Wei, arXiv:cond-mat/0403409), while its gaps are usually too narrow, and its spin splittings have had only one test against measurement (Sakano et al., arXiv:1205.3005)."}, "notes": ["The bands, and so the gap, were made self-consistent with spin–orbit coupling, with no atom moved.", "Coordinates of k are in the reciprocal axes of the conventional cell.", "The remaining notes are on the crystal's structure and ground state.", "Nearly all the compounds of Ra from which the hull is built are copies of like elements' compounds, so a missing competing phase is likelier than usual.", "The gap in r²SCAN is typically 20 to 30% too narrow, by our tests."], "structure": {"cell": {"a": 8.182, "b": 8.986, "c": 5.754, "beta": 131.52}, "sites": [["Ra", "4b", 0, 0.2371, 0], ["H", "2a", 0.2299, 0, 0.6191], ["I", "2a", 0.4989, 0, 0.4927], ["O", "2a", 0.2125, 0, 0.4351], ["O", "2a", 0.2885, 0, 0.0565], ["O", "2a", 0.6596, 0, 0.9172], ["O", "2a", 0.7366, 0, 0.5243], ["O", "4b", 0.4806, 0.2079, 0.4866]], "relaxed_in": "r²SCAN", "starting_structure": "a guess, made by putting other elements into another crystal's structure, with its cell estimated from like compounds, by learned potentials and a fit to DFT's volumes"}, "values": {"r²SCAN_gap_without_the_coupling_eV": 2.93, "r²SCAN_gap_with_the_coupling_eV": 2.94, "valence_top_at": "near k = (0, 0.01, 0)", "conduction_bottom_at": "near k = (0, 0.01, 0)", "valence_spin_splitting_meV": 0, "valence_spin_splitting_coefficient_α_eV_Å": "under 0.05", "conduction_spin_splitting_meV": 1, "conduction_spin_splitting_coefficient_α_eV_Å": 0.06}, "ground_state": {"method": "r²SCAN", "program": "dft", "energy_above_hull_meV_per_atom": 0, "magnetic_order": "none"}, "notes_on_the_results": {"notes": ["Without the coupling, neither edge is a threefold level that lies clear of the other bands, so no split-off energy is given.", "Spins at the valence edge: the band's two branches lie within 1 meV of each other. Near Γ they have no splitting that is linear in k, or one with a coefficient under 0.05 eV Å. The fit gives about 0.014, which is too small to be resolved here.", "Spins at the conduction edge: the band's two branches lie within 1 meV of each other. Near Γ they part by 2αk, with a linear coefficient α of 0.06 eV Å across [3 0 1] and next to nothing along it. The spins circle round the point at right angles to k, in Rashba's pattern. Their component along any one axis makes up at most 55% of their squared length, with each direction of k weighted by its splitting squared. Rashba's pattern makes up 100% of the spins' squared length, with the same weights."]}, "run_times": {"this_property": ["r²SCAN+SOC single point with band energies (10 atoms, 60 k-points, with a search for the band edges over many further k-points): 2.6 min on 16 vCPUs (Intel Xeon)."]}}